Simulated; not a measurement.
{"formula": "Cs3SrPb2Cl9", "space_group": "P-3m1", "property": "band gap", "method": {"name": "HSE06, without phonons or spin–orbit coupling, but for the values that name the coupling", "program": "dft", "known_error": "In our tests on ten halides of Tl or Pb, HSE06 without spin–orbit coupling missed the measured gap by 0.3 eV on average, either way."}, "notes": ["The change that spin–orbit coupling makes to the gap is from HSE06 made self-consistent with it.", "In our tests on five halides of Tl or Pb, HSE06's gap with the coupling was 0.4 to 1.0 eV narrower than the measured one."], "structure": {"cell": {"a": 7.964, "c": 9.756}, "sites": [["Cs", "1a", 0, 0, 0], ["Cs", "2d", "1/3", "2/3", 0.329], ["Sr", "1b", 0, 0, 0.5], ["Pb", "2d", "1/3", "2/3", 0.8328], ["Cl", "3e", 0.5, 0, 0], ["Cl", "6i", 0.166, 0.834, 0.6667]], "relaxed_in": "r²SCAN+rVV10", "starting_structure": "a calculated one from the Alexandria database"}, "values": {"band_gap_eV": 4.18, "gap_type": "direct", "valence_top_at": "Γ", "conduction_bottom_at": "Γ", "least_direct_gap_eV": 4.18, "band_gap_with_spin_orbit_eV": 3.19, "least_direct_gap_with_spin_orbit_eV": 3.19}, "ground_state": {"method": "r²SCAN+rVV10", "program": "dft", "energy_above_hull_meV_per_atom": 36, "band_gap_eV": 3.73, "band_gap_with_spin_orbit_eV": 2.74, "magnetic_order": "none"}, "run_times": {"this_property": ["HSE06 single point with band energies (15 atoms, 18 k-points, bands at 1 k-point): 15 s on 16 vCPUs (Intel Xeon).", "HSE06 single point (15 atoms, 9 k-points): 10 s on 16 vCPUs (Intel Xeon).", "HSE06+SOC single point (15 atoms, 9 k-points): 71 s on 16 vCPUs (Intel Xeon).", "Together these used 26 vCPU-minutes."]}}